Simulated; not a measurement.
{"formula": "AgAuBr3", "space_group": "P-1", "property": "Mössbauer parameters", "of": {"nucleus": "197Au"}, "method": {"name": "r²SCAN+rVV10", "program": "dft", "known_error": "Those of linear gold(I) were 11 to 38% too small, and those of square-planar gold(III) up to 1.9 mm/s off, most of all where the measured one is near zero. These runs use the DFT code's usual PAW data, as the ground state did."}, "notes": ["The hyperfine field rests on the calculated magnetic order, leaves out its orbital and dipolar parts, which can be as large, and isn't given as a value. It has hardly been tested at this nucleus, and may be several times off.", "Spin–orbit coupling is left out, which can move the gradients at and beside Au. In our tests it moved some heavy elements' by next to nothing, and Bi's in Bi₂Se₃ by over half.", "The gradients are those of the magnetic state, whose order, uneven filling of the orbitals or slight distortion can give a site a gradient or an asymmetry that the structure's symmetry forbids.", "The line was fitted to shifts from −1.47 to +2.45 mm/s, so one outside that range may be further off.", "The remaining notes are on the crystal's structure and ground state.", "Without a U, r²SCAN+rVV10 can turn an insulating oxide or halide with moments into a metal.", "r²SCAN+rVV10 can give a metal moments that are too large, or that the real one lacks, and can choose the wrong order."], "caution": "The crystal's structure or ground state is in some doubt; see the notes after the results.", "values": {"sites": {"Au": {"isomer_shift_mm_per_s": null, "quadrupole_splitting_mm_per_s": -1.08, "Vzz_1e21_V_per_m2": -9.48, "asymmetry": 0.68, "Vzz_axis": "towards a neighbouring Br", "contact_hyperfine_field_T": null}}}, "structure": {"cell": {"a": 6.698, "b": 7.223, "c": 6.885, "alpha": 87.91, "beta": 66.19, "gamma": 64.76}, "sites": [["Ag", "2i", 0.1664, 0.4811, 0.1556], ["Au", "2i", 0.1804, 0.9816, 0.6757], ["Br", "2i", 0.0122, 0.7655, 0.5671], ["Br", "2i", 0.3062, 0.2374, 0.7649], ["Br", "2i", 0.37, 0.7128, 0.8835]], "relaxed_in": "r²SCAN+rVV10", "starting_structure": "a calculated one from the Alexandria database"}, "ground_state": {"method": "r²SCAN+rVV10", "program": "dft", "energy_above_hull_meV_per_atom": 78, "magnetic_order": "antiferromagnetic", "kind_of_order_is_decided_in_this_method": false}, "notes_on_the_results": {"notes": ["The parameters are for atoms at rest. Velocities are for the γ ray of 77.3 keV. The splitting has the sign of eQVzz, for the ground level's tabulated quadrupole moment Q of +547 mb (Stone, IAEA, INDC(NDS)-0833, 2021).", "At Au the isomer shift comes out as −2.19 mm/s.", "At Au the calculation gives a contact hyperfine field of size 41.6 T.", "By Löwdin's projections in the DFT code, Au's d orbitals hold 9.60 electrons, and dxy + dx²−y² − (dxz + dyz)/2 − dz² is +0.17, with z along the axis of Vzz. These counts move charge from anions to cations, so they compare only between sites with like neighbours, and to about 0.03 electron. A positive imbalance makes Vzz more positive, but uneven p orbitals, which aren't counted, often outweigh it.", "The isomer shift is against a source in Pt, from the density at the nucleus by a straight line that is fitted to the measured shifts of 12 sites. It misses those by nearly a fifth of their range, so the shift isn't given as a value.", "The remaining notes are on the crystal's structure and ground state.", "The magnetic order is undecided, since the lowest states are too close to rank with confidence."]}, "run_times": {"this_property": ["r²SCAN+rVV10 single point with electric field gradients (10 atoms, 1,560 k-points, spin-polarised): 7.9 min on 60 vCPUs (Intel Xeon).", "r²SCAN+rVV10 single point with electric field gradients on a coarser k-mesh as a check (10 atoms, 800 k-points, spin-polarised): 6.0 min on 16 vCPUs (Intel Xeon).", "r²SCAN+rVV10 single point (10 atoms, 392 k-points, spin-polarised): 4.6 min on 16 vCPUs (Intel Xeon).", "Together these used 11 vCPU-hours."]}}